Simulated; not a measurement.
{"formula": "Eu4BiI5", "space_group": "C2/m", "property": "relaxed structure and formation energy", "method": {"name": "r²SCAN+rVV10", "program": "dft"}, "notes": ["A learned potential took the relaxation's first steps, and DFT finished it. No distortion of lower symmetry was looked for, except any that an order of spins or orbitals brings, so the crystal may be unstable against one.", "The values with spin–orbit coupling rest on a further run, with no atom moved and the spins started along c. All the others leave it out. In our tests on four compounds of Pb, formation energies lay 0.12 eV per atom below measured enthalpies on average without the coupling, and 0.03 below with it.", "The hull is built from a list of measured and predicted phases of these elements, in the same method. Most of those were relaxed by a learned potential and then loosely by DFT, which in a few left the potential's cell as it was.", "Without spin–orbit coupling, which lowers free atoms of Tl, Pb, Bi and Po, the cohesive energy is too high.", "A label such as Eu1 counts that element's sites, in the structure's order.", "Our list of phases has no other structure of this formula, so none was compared.", "r²SCAN can make the volume of a compound of divalent Eu 5% too small.", "Its gap is called direct or indirect in the zone of the magnetic cell, which is twice as large as the crystal's primitive cell and folds its bands. r²SCAN puts europium's filled 4f states too high, so the real gap may be much wider than r²SCAN's.", "Its band edges weren't searched for again with spin–orbit coupling, so its gap with that may be too wide. Its two gaps alone don't show whether spin–orbit coupling has inverted the bands.", "With spin–orbit coupling a gap in r²SCAN+rVV10 is usually too narrow, unless the bands are inverted, so it needn't be nearer the real one than the gap without.", "r²SCAN+rVV10 can choose the wrong magnetic order, or give one to a crystal that really has none."], "values": {"formation_energy_eV_per_atom": -1.681, "energy_above_hull_meV_per_atom": 8, "cohesive_energy_eV_per_atom": 3.62, "band_gap_eV": 0.36, "gap_is_direct": false, "least_direct_gap_eV": 0.38, "density_g_per_cm3": 5.78, "volume_Å3_per_atom": 41.71, "magnetic_order": "antiferromagnetic", "kind_of_order_is_decided_in_this_method": true, "net_moment_μB_per_formula_unit": 0.0, "formation_energy_with_spin_orbit_eV_per_atom": -1.658, "band_gap_with_spin_orbit_eV": 0.22, "dimensions_of_bonding": 3, "is_polar": false, "nearest_neighbours_Å": {"Eu–Bi": 3.22, "Eu–I": 3.23}, "neighbours": {"Eu1": "1 Bi at 3.22 Å and 5 I (2 at 3.23, 1 at 3.30 and 2 at 3.33 Å)", "Eu2": "2 Bi at 3.23 Å and 4 I (1 at 3.26, 2 at 3.31 and 1 at 3.35 Å)", "Bi": "6 Eu (2 at 3.22 and 4 at 3.23 Å) [octahedron]", "I1": "4 Eu at 3.31 Å", "I2": "4 Eu (1 at 3.30, 2 at 3.33 and 1 at 3.35 Å)", "I3": "3 Eu (2 at 3.23 and 1 at 3.26 Å)"}, "lowest_mixture_of_other_formulas": [{"formula": "Eu3BiI3", "space_group": "I4_132", "share_of_atoms": 0.7, "formation_energy_eV_per_atom": -1.617, "structure_is_by_analogy": true}, {"formula": "EuI2", "space_group": "Pnma", "share_of_atoms": 0.3, "formation_energy_eV_per_atom": -1.856, "structure_is_from": "the Materials Project"}], "energy_above_that_mixture_meV_per_atom": 8}, "structure": {"cell": {"a": 20.224, "b": 4.671, "c": 9.156, "beta": 105.29}, "sites": [["Eu", "4i", 0.165, 0, 0.1003], ["Eu", "4i", 0.4954, 0, 0.7534], ["Bi", "2a", 0, 0, 0], ["I", "2c", 0, 0, 0.5], ["I", "4i", 0.3329, 0, 0.1576], ["I", "4i", 0.3282, 0, 0.6518]], "relaxed_in": "r²SCAN+rVV10", "before_relaxation": {"source": "a guess, made by putting other elements into another crystal's structure, and relaxing or resizing it with learned potentials", "space_group": "C2/m", "cell": {"a": 20.506, "b": 4.736, "c": 9.354, "beta": 103.74}, "sites": [["Eu", "4i", 0.1626, 0, 0.0961], ["Eu", "4i", 0.4995, 0, 0.7577], ["Bi", "2a", 0, 0, 0], ["I", "2c", 0, 0, 0.5], ["I", "4i", 0.3305, 0, 0.153], ["I", "4i", 0.3341, 0, 0.6652]]}}, "notes_on_the_results": {"notes": ["Through its 5 I, Eu1 shares edges with 4 Eu, and corners with 5 Eu (Eu–I–Eu 87 to 175°). Through its 4 I, Eu2 shares an edge with 1 Eu, and corners with 9 Eu (Eu–I–Eu 87 to 180°). That count leaves out Bi.", "The formation energy is relative to distorted bcc Eu (antiferromagnetic in r²SCAN+rVV10), rhombohedral Bi and solid I₂."], "on_the_method": {"known_error": "On compounds with a large volume per atom in our tests, it missed measured formation enthalpies by 0.06 eV per atom and volumes by 1.7% on average. Its competing phases and elements may have used any of our builds. Put on one zero, their energies agreed within 0.13 meV per atom in nine of ten, but about one magnetic run in fifty ended in another state."}}, "run_times": {"relaxation_and_ground_state": ["The learned potential PET-OMat, first guess at the structure, which DFT may not use (10 atoms): 12 s on 4 vCPUs (AMD EPYC).", "r²SCAN+rVV10 single point (10 atoms, 24 k-points, spin-polarised): 31 s on 4 vCPUs (Intel Xeon).", "r²SCAN+rVV10 single point, 28 runs (spin-polarised, light settings): from 9 s to 40 s (both of those: 20 atoms, 40 k-points) on 16 vCPUs, summing to 12 min.", "r²SCAN+rVV10 relaxation, 5 runs (spin-polarised): from 17 s (10 atoms, 48 k-points, 7 steps) to 2.5 min (20 atoms, 135 k-points, 5 steps) on 16 vCPUs, summing to 6.4 min.", "r²SCAN+rVV10 single point with band energies, 3 runs (20 atoms, spin-polarised): from 15 s (24 k-points, bands at 10 k-points) to 3.4 min (135 k-points, bands at 63 k-points) on 16 vCPUs, summing to 4.8 min.", "r²SCAN+rVV10+SOC single point with band energies (20 atoms, 24 k-points, bands at 10 k-points): 58 s on 16 vCPUs (AMD EPYC).", "Together these used 6.4 vCPU-hours."]}}